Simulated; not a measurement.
{"formula": "La3Ru4P4", "space_group": "Immm", "property": "optical response and colour of a metal", "method": {"name": "r²SCAN", "program": "dft", "known_error": "In our tests on 21 metals, its reflectance near 633 nm missed the measured one by 4 percentage points in the median, but by 19 to 28 in copper, TiN and AuAl₂, and in an earlier test by 38 in VN."}, "notes": ["The spectrum is that of independent particles, without local fields or spin–orbit coupling. The free electrons' damping isn't calculated, but taken as 0.1 eV. The transitions between bands are smeared by 0.1 eV, and their lifetimes, which would smooth peaks and dips, are left out.", "A reflectance is a flat surface's at normal incidence, and the colour is that of its mirror reflection in daylight. They and ε are means over polarisations. The film is free-standing and has that mean ε, and the sunlight is AM1.5G. The sphere is far smaller than the wavelength, and a value for a range is a mean over photon energy.", "r²SCAN misplaces the f levels of La, so the transitions from or to them are unreliable.", "The lowest plasmon is taken as the first energy at which ε₁ rises through zero with an ε₂ under 2, or under 5 if that zero is sharp. The strongest peak of energy loss can lie far higher. Over 8 eV ε₁ often grazes zero, so the plasmon can be many eV wide, and another zero could have counted. Its energy hasn't been tested against measurement."], "values": {"unscreened_plasma_energy_of_free_electrons_eV": 2.84, "least_unscreened_plasma_energy_over_polarisations_eV": 1.91, "polarisation_of_plasmon_and_onset": "along a", "lowest_plasmon_eV": 16.08, "interband_onset_eV": null, "reflectance_percent": {"450 nm": 44, "550 nm": 49, "633 nm": 50, "650 nm": 51}, "permittivity_at_633_nm": {"ε1": 3.4, "ε2": 19}, "interband_ε2": {"0.5 eV": 46, "0.75 eV": 37, "1 eV": 29, "1.25 eV": 22, "1.5 eV": 22, "2 eV": 18, "3 eV": 15, "5 eV": 8.7}, "colour_CIELAB": {"L*": 76, "a*": -3, "b*": 3, "C*": 4}, "sunlight_absorbed_by_an_opaque_piece_percent": 48, "daylight_through_a_10_nm_film_percent": 25, "width_of_hyperbolic_range_eV": 0.0, "absorption_of_a_small_sphere_in_water_um2_per_um3": {"400 to 700 nm": 14, "700 to 1350 nm": 5.2}, "mean_interband_ε2_from_800_to_2500_nm": 30}, "structure": {"cell": {"a": 4.095, "b": 4.165, "c": 23.98}, "sites": [["La", "2a", 0, 0, 0], ["La", "4j", 0.5, 0, 0.1435], ["Ru", "4i", 0, 0, 0.2493], ["Ru", "4j", 0.5, 0, 0.4004], ["P", "4i", 0, 0, 0.4491], ["P", "4j", 0.5, 0, 0.2993]], "relaxed_in": "r²SCAN", "starting_structure": "a calculated one from the Open Quantum Materials Database"}, "ground_state": {"method": "r²SCAN", "program": "dft", "energy_above_hull_meV_per_atom": 91, "magnetic_order": "none"}, "notes_on_the_results": {"notes": ["The free electrons' plasma energy is 2.84 eV (3.4 along a, 3.0 along b and 1.9 along c). The plasmon is given for light polarised along a, where the crystal conducts best. That polarisation's ε₁ first rises through zero at 0.49 eV, but with an ε₂ of 53 that is too damped to count as a plasmon. The lowest zero that is sharp, or has little loss, is the plasmon at 16.08 eV.", "For light polarised along a, the ε₂ of the transitions between bands is already over 1 at 0.3 eV, the lowest energy that is looked at, so no onset is given. A clear window, in which it stays under 1 just above the plasmon, is looked for only where the plasmon lies under 5 eV.", "At 633 nm, depending on the polarisation, it reflects 53% along a, 48% along b and 48% along c, a contrast of 6 points by the unrounded values.", "The absorption of a small sphere of it in water has no strong, clear peak between 0.5 and 5 eV, but rises to 45 μm² per μm³ by 5 eV. The sphere's plasmon needs ε₁ near −3.5 and a small ε₂.", "From 5.56 eV to 6.61 eV, ε₁ is negative for one polarisation and positive for another, and that is the widest of several such stretches. But to count as hyperbolic it has to be larger in size than ε₂ in both, and no such range is 0.05 eV wide. Within that stretch it comes nearest at 6.12 eV, where ε is −1.1 + 8.1i along a, 1.2 + 9.0i along b and 2.3 + 9.2i along c."]}, "run_times": {"this_property": ["r²SCAN single point with independent-particle optics (11 atoms, 288 k-points, 177 bands, k·p interpolation between the k-points): 2.8 min on 4 vCPUs (AMD EPYC)."]}}